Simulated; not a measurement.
{"formula": "PtGeO4", "space_group": "C2/m", "property": "band gap", "method": {"name": "HSE06, without phonons or spin–orbit coupling, but for the values that name the coupling", "program": "dft", "known_error": "We have no test on such crystals, and in our tests on nine compounds of Pd, Pt or Ir without moments, none an oxide, fluoride or chloride, HSE06 missed the measured gap by 0.3 eV on average, either way."}, "notes": ["If this gap lies between the filled and the empty d levels of Pt, excitations within that shell can absorb light far below it.", "HSE06's band edges were sought on its k-mesh, at points where the ground state's bands lie at or near their edges, and where its own levels pointed to a narrower gap. So a place that symmetry doesn't fix is usually taken from those bands, and is only rough.", "The change that spin–orbit coupling makes to the gap is from HSE06 made self-consistent with it.", "Coordinates of k are in the reciprocal axes of the conventional cell."], "structure": {"cell": {"a": 10.161, "b": 2.978, "c": 5.186, "beta": 121.25}, "sites": [["Pt", "2a", 0, 0, 0], ["Ge", "2d", 0, 0.5, 0.5], ["O", "4i", 0.1098, 0, 0.4546], ["O", "4i", 0.3899, 0, 0.0705]], "relaxed_in": "r²SCAN+rVV10", "starting_structure": "a calculated one from the Alexandria database"}, "values": {"band_gap_eV": 3.54, "gap_type": "indirect", "valence_top_at": "near k = (0, 0.33, 0.5)", "conduction_bottom_at": "zone-boundary point k = (0, 0, 0.5)", "least_direct_gap_eV": 3.69, "least_direct_gap_at": "zone-boundary point k = (0, 0, 0.5)", "band_gap_with_spin_orbit_eV": 3.6, "least_direct_gap_with_spin_orbit_eV": 3.71}, "ground_state": {"method": "r²SCAN+rVV10", "program": "dft", "energy_above_hull_meV_per_atom": 119, "band_gap_eV": 2.21, "band_gap_with_spin_orbit_eV": 2.26, "magnetic_order": "none"}, "run_times": {"this_property": ["HSE06 single point with band energies, 2 runs (6 atoms): 7 s (48 k-points, bands at 2 k-points) and 9 s (135 k-points, bands at 6 k-points) on 16 vCPUs (AMD EPYC).", "HSE06+SOC single point with band energies (6 atoms, 48 k-points, bands at 2 k-points): 35 s on 16 vCPUs (AMD EPYC).", "Together these used 14 vCPU-minutes."]}}